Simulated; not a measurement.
{"formula": "V4S9Br4", "space_group": "P4/nmm", "property": "lattice thermal conductivity", "of": {"temperature_K": 300}, "method": {"name": "the phonons' Boltzmann equation with three-phonon, four-phonon and isotope scattering but none by spins, and wave-like tunnelling between branches, on forces from r²SCAN+rVV10", "program": "The DFT code, phono3py 4.13 and FourPhonon 1.3, with our own scripts for the force constants", "known_error": "In our test of r²SCAN+rVV10 near 300 K on 14 crystals of layers or chains, and none of molecules, it was typically a factor of 1.4 from the measured value, and mostly too high. None of those was a metal or a magnet, or held hydrogen."}, "notes": ["The crystal is taken as perfectly ordered, and any mixing of its elements on one kind of site, as in a solid solution, would usually lower the conductivity, and greatly if their masses differ widely.", "The conductivity is a mean over directions, for the perfect lattice as it is at 0 K, whether or not that survives to this temperature.", "The force constants were fitted to the forces in 44 randomly displaced supercells, with Born charges found by perturbation theory with PBEsol+U, on the crystal as relaxed in that, with a U of 2.4 eV on V.", "Across weak bonds the value is the least sure: in three layered crystals, other random supercells moved it by 11 to 24%, and the ratio of the best direction to the worst by up to 37%.", "The strongest bonds set the cubic forces' share, which says little of a loosely held atom.", "The carriers' medians are weighted by the heat that each mode carries, and that of the free path needn't be the product of the other two. These medians follow whichever modes still carry the heat, so more scattering can raise them.", "The carriers' speed along a direction is only its part that way, and the figures that name no direction are of the mean.", "Branches are counted from the lowest at each wavevector.", "The phonons' mesh has 175 wavevectors, and a listed mode's share of the heat is that of all its equivalent wavevectors together. The modes nearest Γ also stand for the longer waves that the mesh misses, so their shares, and those of the lowest frequencies, depend on the mesh.", "Tunnelling between branches is in the conductivity, and is left out of the shares of the heat and of the medians.", "An element's sites are numbered in the order in which the structure lists them.", "The heat capacity and the diffusivity too are the vibrations' alone.", "Wavevectors q are in the reciprocal axes of the conventional cell.", "The remaining notes are on the crystal's structure and ground state.", "Without a U, the gap in r²SCAN+rVV10 of a compound with moments on an open d shell can be several times too narrow.", "r²SCAN+rVV10 can choose the wrong magnetic order, or give one to a crystal that really has none."], "caution": "The crystal's structure or ground state is in some doubt; see the notes after the results.", "structure": {"origin_choice": 2, "cell": {"a": 10.92, "c": 7.021}, "sites": [["V", "8j", 0.1111, 0.1111, 0.1252], ["S", "2c", 0.25, 0.25, 0.9777], ["S", "8i", 0.25, 0.0354, 0.3588], ["S", "8i", 0.25, 0.5578, 0.1094], ["Br", "8j", 0.0519, 0.0519, 0.7768]], "relaxed_in": "r²SCAN+rVV10", "starting_structure": "a calculated one from the Materials Project"}, "values": {"conductivity_W_per_m_K": 1.7, "conductivity_by_axis_W_per_m_K": {"a": 2.2, "b": 2.2, "c": 0.61}, "isotopically_pure_conductivity_W_per_m_K": 1.7, "conductivity_in_100_nm_grains_W_per_m_K": 1.2, "conductivity_by_axis_within_one_100_nm_grain_W_per_m_K": {"a": 1.6, "b": 1.6, "c": 0.46}, "frequency_below_which_heat_is_carried_in_100_nm_grains_cm-1": {"50%": 41, "90%": 104}, "percent_of_heat_by_the_lowest_three_branches_in_100_nm_grains": 51, "lattice_thermal_diffusivity_mm2_per_s": 1.1, "isochoric_heat_capacity_MJ_per_m3_K": 1.48, "heat_carriers": {"median_free_path_nm": 25, "median_speed_km_per_s": 1.7, "median_lifetime_ps": 14, "percent_of_heat_capacity_that_carries_half_the_heat": 1.2}, "heat_carriers_along_the_best_direction": {"median_speed_km_per_s": 1.4, "median_lifetime_ps": 14, "percent_of_heat_capacity_that_carries_half_the_heat": 0.8}, "heat_carriers_along_the_worst_direction": {"median_speed_km_per_s": 1.1, "median_lifetime_ps": 18, "percent_of_heat_capacity_that_carries_half_the_heat": 0.19}, "frequency_below_which_heat_is_carried_cm-1": {"50%": 32, "90%": 97}, "percent_of_heat_by_frequency_cm-1": {"0 to 20": 33, "20 to 40": 27, "40 to 60": 14, "60 to 80": 13, "80 to 100": 5, "100 to 120": 4, "over 120": 4}, "percent_of_heat_by_branch": {"1": 20, "2": 21, "3": 20, "4": 2, "5": 5, "6": 2, "7 to 102": 30}, "modes_that_carry_the_most_heat": [{"branch": 3, "at": "q = (1/5, 0, 0)", "equivalent_wavevectors": 4, "frequency_cm-1": 19, "speed_km_per_s": 2.8, "lifetime_ps": 66, "percent_of_heat": 7.0}, {"branch": 2, "at": "q = (1/5, 0, 1/7)", "equivalent_wavevectors": 8, "frequency_cm-1": 20, "speed_km_per_s": 2.6, "lifetime_ps": 35, "percent_of_heat": 6.0}, {"branch": 2, "at": "q = (1/5, 0, 0)", "equivalent_wavevectors": 4, "frequency_cm-1": 18, "speed_km_per_s": 2.5, "lifetime_ps": 39, "percent_of_heat": 3.5}, {"branch": 1, "at": "q = (1/5, 0, 1/7)", "equivalent_wavevectors": 8, "frequency_cm-1": 15, "speed_km_per_s": 1.5, "lifetime_ps": 49, "percent_of_heat": 2.9}, {"branch": 2, "at": "q = (1/5, 1/5, 0)", "equivalent_wavevectors": 4, "frequency_cm-1": 17, "speed_km_per_s": 2.0, "lifetime_ps": 52, "percent_of_heat": 2.6}, {"branch": 3, "at": "q = (1/5, 1/5, 1/7)", "equivalent_wavevectors": 8, "frequency_cm-1": 33, "speed_km_per_s": 2.7, "lifetime_ps": 15, "percent_of_heat": 2.4}, {"branch": 1, "at": "q = (2/5, 1/5, 3/7)", "equivalent_wavevectors": 16, "frequency_cm-1": 25, "speed_km_per_s": 2.0, "lifetime_ps": 18, "percent_of_heat": 2.4}, {"branch": 1, "at": "q = (1/5, 1/5, 1/7)", "equivalent_wavevectors": 8, "frequency_cm-1": 17, "speed_km_per_s": 1.7, "lifetime_ps": 31, "percent_of_heat": 2.0}], "heat_capacity_weighted_anharmonic_linewidth_percent_of_frequency": 1.4, "cubic_forces_at_classical_thermal_displacements_percent_of_harmonic": 17, "four_phonon_percent_of_heat_carrying_phonons_scattering": 6, "tunnelling_percent_of_conductivity": 9}, "ground_state": {"method": "r²SCAN+rVV10", "program": "dft", "energy_above_hull_meV_per_atom": 0, "magnetic_order": "antiferromagnetic"}, "notes_on_the_results": {"notes": ["The forces are those of the antiferromagnetic state that was calculated, at 0 K. Its spins then have less symmetry than the crystal, so the fit averages the force constants over their domains, and misses the harmonic forces by 4.0%. Heat that the spins carry is left out, and so is their scattering of phonons. That scattering would lower the lattice's part, above all where the spins are disordered. In our test at 300 K, MnF₂, MnO and MnTe, and NiO and Fe₂O₃ with a U, came out at 0.7 to 1.4 times their measured conductivities, but Cr₂O₃ at 3.4 times.", "The conductivity would be 6% higher without four-phonon scattering, and 1% lower in the relaxation-time approximation.", "Our own correction for the longest sound waves, which phono3py's mesh samples poorly, gives 12% of the conductivity.", "The grains' walls are taken to scatter every phonon. The conductivity in grains includes 0.14 W/(m K) of tunnelling, which was calculated again with the walls' scattering added to the modes' widths. The values by axis within one grain include tunnelling.", "Tunnelling isn't calculated again for the mean values without four-phonon scattering and with one isotope of each element, but is held at 0.16 W/(m K).", "By the fitted force constants, the lowest optical mode at Γ is 32 cm⁻¹, moving the atoms mostly perpendicular to c, with 67% of its kinetic energy on Br, 22% on S (14% on S3) and 11% on V; and the lowest mode of the waves that double the cell, at Z, is 17 cm⁻¹, moving the atoms mostly perpendicular to c, with 37% of its kinetic energy on S (17% on S2 and 16% on S3), 37% on Br and 26% on V. Under 40 cm⁻¹ the fit can be off by tens of cm⁻¹, and can hide a weak instability. A mode can be low because its atoms are heavy, so these shares needn't show which atom is held most loosely.", "A separate calculation of its harmonic spectrum, by frozen waves, found no imaginary mode at its own wavevectors.", "The remaining notes are on the crystal's structure and ground state.", "In its magnetic order, a distortion shifts atoms by up to 0.03 Å, which is averaged out in the structure that is given."]}, "run_times": {"this_property": ["Drawing of randomly displaced supercells: 2 s on 4 vCPUs (AMD EPYC).", "r²SCAN+rVV10 single point, 48 runs (spin-polarised): from 27 s (102 atoms, 4 k-points) to 4.7 min (170 atoms, 2×2×2 k-mesh) on 16 vCPUs (AMD EPYC), summing to 65 min.", "PBEsol+U single point, 3 runs (34 atoms, spin-polarised): from 13 s (16 k-points) to 43 s (64 k-points) on 16 vCPUs (AMD EPYC), summing to 72 s.", "PBEsol+U search for the lowest filling of the orbitals (34 atoms, 4 k-points, spin-polarised, light settings): 49 s on 4 vCPUs (AMD EPYC).", "PBEsol+U relaxation, 2 runs (34 atoms, spin-polarised): 33 s (54 k-points, 2 steps) and 50 s (24 k-points, 8 steps) on 16 vCPUs (AMD EPYC).", "PBEsol+U single point with band energies, 3 runs (34 atoms, 54 k-points, spin-polarised): from 60 s (bands at 48 k-points) to 2.5 min (bands at 126 k-points) on 16 vCPUs (AMD EPYC), summing to 5.2 min.", "PBEsol+U DFPT permittivity and Born charges with their ground state (34 atoms, 24 k-points, further k-points of its own for the field's response, spin-polarised): 5.8 min on 16 vCPUs (AMD EPYC).", "phono3py and FourPhonon, phonon Boltzmann transport with three-phonon scattering and randomly sampled four-phonon processes, after a fit of force constants to given forces (34 atoms, 175 three-phonon q-points): 5.4 min on 16 vCPUs (AMD EPYC).", "Together these used 22 vCPU-hours."]}}